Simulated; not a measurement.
{"formula": "Pb3P6O6N8", "space_group": "P-3", "property": "relaxed structure and formation energy", "method": {"name": "r²SCAN", "program": "dft", "known_error": "On compounds other than oxides and halides in our tests, it missed measured formation enthalpies by 0.06 eV per atom and volumes by 1.6% on average. Its competing phases and elements may have used any of our builds. Put on one zero, their energies agreed within 0.13 meV per atom in nine of ten, but about one magnetic run in fifty ended in another state."}, "notes": ["A learned potential took the relaxation's first steps, and DFT finished it. No distortion of lower symmetry was looked for, except any that an order of spins or orbitals brings, so the crystal may be unstable against one.", "The values with spin–orbit coupling rest on a further run, with no atom moved. All the others leave it out. In our tests on four compounds of Pb, formation energies lay 0.12 eV per atom below measured enthalpies on average without the coupling, and 0.03 below with it.", "The hull is built from a list of measured and predicted phases of these elements, in the same method. Most of those were relaxed by a learned potential and then loosely by DFT, which in a few left the potential's cell as it was.", "Without spin–orbit coupling, which lowers free atoms of Tl, Pb, Bi and Po, the cohesive energy is too high.", "A label such as Pb1 counts that element's sites, in the structure's order.", "The formation energy is relative to fcc Pb, black P (measured enthalpies usually start from red P or else from white P, which lies higher), O₂ molecules and N₂ molecules.", "Our list of phases has no other structure of this formula, so none was compared.", "The gap in r²SCAN is typically 20 to 30% too narrow, by our tests.", "With spin–orbit coupling a gap in r²SCAN is usually too narrow, so it needn't be nearer the real one than the gap without."], "structure": {"cell": {"a": 7.348, "c": 6.094}, "sites": [["Pb", "1a", 0, 0, 0], ["Pb", "2d", "1/3", "2/3", 0.1154], ["P", "6g", 0.1779, 0.399, 0.6091], ["O", "6g", 0.0777, 0.365, 0.8368], ["N", "2d", "1/3", "2/3", 0.58], ["N", "6g", 0.0271, 0.3313, 0.398]], "relaxed_in": "r²SCAN", "before_relaxation": {"source": "a guess, made by putting other elements into another crystal's structure, and relaxing or resizing it with learned potentials", "space_group": "P-3", "cell": {"a": 7.339, "c": 6.103}, "sites": [["Pb", "1a", 0, 0, 0], ["Pb", "2d", "1/3", "2/3", 0.1164], ["P", "6g", 0.1757, 0.3989, 0.608], ["O", "6g", 0.0748, 0.3659, 0.8349], ["N", "2d", "1/3", "2/3", 0.5766], ["N", "6g", 0.0261, 0.3298, 0.3958]]}}, "values": {"formation_energy_eV_per_atom": -1.165, "energy_above_hull_meV_per_atom": 0, "cohesive_energy_eV_per_atom": 4.82, "band_gap_eV": 3.24, "gap_is_direct": false, "least_direct_gap_eV": 3.26, "density_g_per_cm3": 5.92, "volume_Å3_per_atom": 12.39, "magnetic_order": "none", "formation_energy_with_spin_orbit_eV_per_atom": -1.117, "band_gap_with_spin_orbit_eV": 2.81, "least_direct_gap_with_spin_orbit_eV": 2.83, "dimensions_of_bonding": 3, "is_polar": false, "nearest_neighbours_Å": {"P–O": 1.53, "P–N": 1.59, "Pb–O": 2.64}, "neighbours": {"Pb1": "6 O at 2.64 Å", "Pb2": "6 O (3 at 2.68 and 3 at 2.93 Å) and 4 N (1 at 2.83 and 3 at 2.93 Å) [1 more N at 3.26 Å]", "P": "1 O at 1.53 Å and 3 N (1 at 1.59, 1 at 1.61 and 1 at 1.72 Å)", "O": "1 P at 1.53 Å and 3 Pb (1 at 2.64, 1 at 2.68 and 1 at 2.93 Å)", "N1": "3 P at 1.72 Å and 1 Pb at 2.83 Å", "N2": "2 P at 1.59 and 1.61 Å (127° apart) and 1 Pb at 2.93 Å"}, "lowest_mixture_of_other_formulas": [{"formula": "P3N5", "space_group": "C2/c", "share_of_atoms": 0.522, "formation_energy_eV_per_atom": -0.421, "structure_is_from": "the Materials Project"}, {"formula": "Pb3(PO4)2", "space_group": "C2/c", "share_of_atoms": 0.424, "formation_energy_eV_per_atom": -2.068, "structure_is_from": "the Materials Project"}, {"formula": "Pb", "share_of_atoms": 0.033}, {"formula": "N2", "space_group": "Pa-3", "share_of_atoms": 0.022, "formation_energy_eV_per_atom": -0.016, "structure_is_from": "the Materials Project"}], "energy_above_that_mixture_meV_per_atom": -68}, "notes_on_the_results": {"notes": ["Through its 6 O, Pb1 shares edges with 6 Pb, and corners with 6 P. Through its 6 O and 4 N, Pb2 shares edges with 6 Pb and 3 P, and corners with 9 P. Through its 1 O and 3 N, P shares an edge with 1 Pb, and corners with 4 Pb and 4 P (P–N–P 119 to 127°).", "The relaxed crystal is itself among the listed phases, one built by analogy with a form of Sr₃P₆O₆N₈.", "No moments survive from a start with parallel spins.", "The band gap is indirect, from Γ to A. The least direct gap lies at A."]}, "run_times": {"relaxation_and_ground_state": ["The learned potential PET-MAD, first guess at the structure, which DFT may not use (23 atoms): 11 s on 4 vCPUs (AMD EPYC).", "r²SCAN single point, 2 runs (23 atoms): 13 s (24 k-points) and 20 s (36 k-points, spin-polarised) on 4 vCPUs (Intel Xeon).", "r²SCAN relaxation, 2 runs (23 atoms): 9 s (36 k-points, 9 steps) and 17 s (150 k-points, 2 steps) on 16 vCPUs.", "r²SCAN single point with band energies, 2 runs (23 atoms, 36 k-points): 9 s (bands at 68 k-points) and 10 s (bands at 33 k-points) on 16 vCPUs.", "r²SCAN+SOC single point with band energies, 2 runs (23 atoms, 24 k-points): 8 s (bands at 10 k-points) and 12 s (with a search for the band edges over many further k-points) on 16 vCPUs (AMD EPYC).", "Together these used 20 vCPU-minutes."]}}